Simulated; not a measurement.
{"formula": "Bi4Ge3O12", "space_group": "I-43d", "property": "the gap and the moments in a hybrid functional", "method": {"name": "a hybrid functional, starting from the crystal as relaxed in r²SCAN", "program": "dft", "settings": {"hybrid": "r2SCANh"}, "run_in": "r²SCANh", "as_run": ["The DFT code calculated the crystal as relaxed in r²SCAN, with no atom moved, in r²SCANh, which has 10% exact exchange at every range, with the rest of exchange and correlation from r²SCAN."], "in_general": "Bands and any moments are made self-consistent in the hybrid from the ground state's magnetic order, with atoms held and without spin–orbit coupling. The less a crystal screens, the more exact exchange it needs. In our tests against 125 nonmagnetic solids' measured gaps, HSE06 was mostly nearer where PBE0 gave under 5 eV, which averaged 0.5 too wide. PBE0 was nearer above. Beyond 6.5 eV both fell short. The DFT code gives the levels and the moments, and our own scripts find the band edges among them.", "caveats": ["Spin–orbit coupling, which is left out, may narrow this gap. In our tests on 266 insulators with bismuth, pooled over methods from PBE and r²SCAN to hybrids and G₀W₀, it took 0.45 eV off the gap in the median, and up to 1.7."]}, "notes": ["The DFT code calculated the crystal as relaxed in r²SCAN, with no atom moved, in r²SCANh, which has 10% exact exchange at every range, with the rest of exchange and correlation from r²SCAN."], "values": {"band_gap_by_r²SCANh_in_eV": 4.91}, "structure": {"cell": {"a": 10.543}, "sites": [["Bi", "16c", 0.0865, 0.0865, 0.0865], ["Ge", "12a", 0.375, 0, 0.25], ["O", "48e", 0.0383, 0.1238, 0.6804]], "relaxed_in": "r²SCAN", "starting_structure": "a measured one from the Crystallography Open Database"}, "notes_on_the_results": {"notes": ["Band gap (r²SCANh): 4.91 eV, indirect, from H to a point near k = (0.73, 0.07, 0). At their nearest, the two edges' k-points lie 0.16 Å⁻¹ apart. The least direct gap is 4.94 eV, at a point near k = (0.8, 0, 0). Spin–orbit coupling, which is left out, may narrow this gap. In our tests on 266 insulators with bismuth, pooled over methods from PBE and r²SCAN to hybrids and G₀W₀, it took 0.45 eV off the gap in the median, and up to 1.7. r²SCAN's own gap is 4.18 eV, and its least direct gap is 4.21 eV. Here k is in the reciprocal axes of the conventional cell."]}, "run_times": {"this_calculation": ["r²SCANh single point with band energies (38 atoms, 2×2×2 k-mesh, bands at 3 k-points): 84 s on 16 vCPUs (AMD EPYC)."]}}